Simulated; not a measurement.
{"formula": "Sr2US4", "space_group": "Pbam", "property": "Bader charges", "method": {"name": "r²SCAN+rVV10, with Bader's analysis of the density", "program": "our DFT code", "known_error": "In our tests on over 100 crystals, our DFT code's and VASP's mean charges of an element differed by 0.01 e in the median, and by about 0.3 e at most, in perchlorates, where our DFT code's match a calculation with all the electrons."}, "notes": ["A Bader charge is not an oxidation state: in a salt it's usually smaller, and in an alloy it also counts how the atoms share the space.", "Our own script averages the atoms' charges, and gives any maximum of the density on a bond between two like atoms of a non-metal or metalloid to those atoms.", "The values leave out spin–orbit coupling.", "The remaining notes are on the crystal's structure and ground state.", "A partly filled 5f shell has several states in r²SCAN, and a calculation can end in one that is up to 0.1 eV per atom above the lowest, with another gap and another ranking of the magnetic orders.", "The ground state's moments on uranium are the spins alone, without the orbital moments that spin–orbit coupling brings. The real moments on uranium, and their order, may be quite different, or they may vanish.", "r²SCAN puts the filled 5f levels of uranium too high and the empty ones too low, so the real gap may be much wider than r²SCAN's.", "With spin–orbit coupling a gap in r²SCAN+rVV10 is usually too narrow, so it needn't be nearer the real one than the gap without.", "r²SCAN+rVV10 can choose the wrong magnetic order, or give one to a crystal that really has none."], "caution": "The crystal's structure or ground state is in some doubt; see the notes after the results.", "structure": {"cell": {"a": 7.336, "b": 11.992, "c": 4.227}, "sites": [["Sr", "4g", 0.0837, 0.3176, 0], ["U", "2b", 0, 0, 0.5], ["S", "4g", 0.2314, 0.0483, 0], ["S", "4h", 0.1346, 0.795, 0.5]], "relaxed_in": "r²SCAN+rVV10", "starting_structure": "a calculated one from the Alexandria database"}, "values": {"mean_charges_e": {"Sr": 1.54, "U": 2.14, "S": -1.3}, "mean_basin_volumes_Å3": {"Sr": 19.1, "U": 19.9, "S": 32.0}}, "ground_state": {"method": "r²SCAN+rVV10", "program": "our DFT code", "energy_above_hull_meV_per_atom": 13, "magnetic_order": "ferromagnetic", "kind_of_order_is_decided_in_this_method": false}, "notes_on_the_results": {"notes": ["The remaining notes are on the crystal's structure and ground state.", "The magnetic order is undecided, since the lowest states are too close to rank with confidence.", "The gap depends on the order: in r²SCAN+rVV10 and on the same k-points, another state, with opposed spins and no net moment, has a gap that is 0.05 eV wider."]}, "run_times": {"this_property": ["Our DFT code, r²SCAN+rVV10 single point with Bader charges (14 atoms, 120 k-points, spin-polarised): 65 s on 16 vCPUs (Intel Xeon)."]}}